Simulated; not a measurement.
{"formula": "BaSrGeS4", "space_group": "P2_1/m", "property": "band gap", "method": {"name": "HSE06, without phonons or spin–orbit coupling, but for the values that name the coupling", "program": "dft", "known_error": "In our tests on 150 semiconductors to which it gave 1 to 4 eV, HSE06 missed the measured gap by 0.3 eV on average, and was up to about 1 eV too narrow in ionic ones."}, "notes": ["Coordinates of k are in the reciprocal axes of the conventional cell."], "structure": {"cell": {"a": 6.724, "b": 6.733, "c": 8.546, "beta": 108.42}, "sites": [["Ba", "2e", 0.2244, 0.25, 0.4287], ["Sr", "2e", 0.2756, 0.25, 0.9479], ["Ge", "2e", 0.7166, 0.25, 0.8045], ["S", "2e", 0.898, 0.25, 0.0686], ["S", "2e", 0.9101, 0.25, 0.6371], ["S", "4f", 0.4998, 0.0051, 0.2503]], "relaxed_in": "r²SCAN+rVV10", "starting_structure": "a calculated one from the Alexandria database"}, "values": {"band_gap_eV": 3.54, "gap_type": "indirect", "valence_top_at": "Γ", "conduction_bottom_at": "zone-boundary point k = (0.5, 0, 0)", "least_direct_gap_eV": 3.62, "least_direct_gap_at": "Γ", "band_gap_with_spin_orbit_eV": 3.53}, "ground_state": {"method": "r²SCAN+rVV10", "program": "dft", "energy_above_hull_meV_per_atom": 0, "band_gap_eV": 2.91, "magnetic_order": "none"}, "notes_on_the_results": {"notes": ["The gap with spin–orbit coupling is HSE06's, less the 0.01 eV that the coupling takes from the gap in r²SCAN on this structure."]}, "run_times": {"this_property": ["HSE06 single point with band energies (14 atoms, 24 k-points, bands at 6 k-points): 21 s on 16 vCPUs (AMD EPYC).", "r²SCAN single point, 2 runs (14 atoms): 8 s (24 k-points) and 26 s (96 k-points) on 4 vCPUs (AMD EPYC).", "r²SCAN single point with band energies, 2 runs (14 atoms, 24 k-points): 8 s (bands at 37 k-points) and 10 s (bands at 84 k-points) on 16 vCPUs.", "r²SCAN+SOC single point with band energies (14 atoms, 24 k-points, with a search for the band edges over many further k-points): 17 s on 16 vCPUs (AMD EPYC).", "Together these used 17 vCPU-minutes.", "Of these, the runs added for a study of the band edges with spin–orbit coupling (methods run: r²SCAN, r²SCAN+SOC) used 12 vCPU-minutes.", "A calculation may also rest on runs that weren't added for it."]}}